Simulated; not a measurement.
{"material": "amorphous Ge₃₈As₂₈Se₃₄", "family": "selector and phase-change alloys", "design": {"base": "Ge", "second": "Se", "second_percent": 34, "third": "As", "third_percent": 28, "fourth": null, "fourth_percent": 0}, "nominal_atomic_percent": {"As": 28.0, "Ge": 38.0, "Se": 34.0}, "method": "One cell of this glass, which learned potentials quenched from the melt and DFT then relaxed. One cell's values scatter about the glass's. The melts were cooled under a load, which was chosen to bring six trial glasses near their measured densities. So fast a quench leaves more disorder than a real glass has, and the composition may really crystallise or unmix. VASP then calculated the cells in r²SCAN+rVV10 at one k-point, without spin. A cell counts as relaxed if no force is over 0.15 eV/Å. A learned potential proposes how the ions follow a strain or a field, and directions in which it slides are pinned. That can leave one cell's modulus a fifth too high. The moduli are Voigt's averages, an upper bound. Neighbours are counted within 0.4 Å of the sum of their covalent radii but not across four-membered rings, and their means are over the atoms. The mean bond length averages each kind of bond's median. The formation energy is from the elements' crystals and molecules, whose runs had their own cutoff and k-meshes, with no correction. The electrons' responses are plain r²SCAN's. The spectrum is of independent electrons on a finer mesh, with the empty bands raised by HSE06's shift. Tauc's line is fitted where α is 100,000 to 400,000 per cm. The index is at 1550 nm, from that spectrum alone. The index leaves out the defects' absorption, below the Tauc gap or under 0.25 eV in r²SCAN. A nearly gapless cell's index can be a fifth from the others'.", "check_against_measurements": {"summary": "Against measurements on chalcogenide films and glasses, this method's mean error, and its root-mean-square error in a change, were: density 3% low and 4% (32 cases, and 1 with no value); Young's modulus 14% low and 20% (32 cases); index 7% high and 11% (18 cases); dielectric constant κ 4% high and 24% (8 cases, and 2 with no value); Tauc gap 22% low and 29% (27 cases). Over amorphous materials of all sorts, they were 1% high and 2% for 50 bond lengths, and 1% high and 13% for 53 coordination numbers. Between like materials the Tauc gap did no better than predicting no change. There were too few cases to judge dielectric constant κ. No formation energy or thermal conductivity was compared.", "properties": {"density": {"bar": "met", "least_change_taken_as_resolved": "10%"}, "Young's modulus": {"bar": "missed, with an error in a change of 20%, against a bar of 13% and 44% for predicting no change", "least_change_taken_as_resolved": "22%"}, "refractive index": {"bar": "missed, with an error in a change of 11%, against a bar of 3.5% and 22% for predicting no change", "least_change_taken_as_resolved": "13%"}, "mean bond length": {"bar": "missed, with an error in a change of 2.7% among films, against a bar of 2% and 22% for predicting no change", "least_change_taken_as_resolved": "4%"}, "mean coordination number": {"bar": "missed, with an error in a change of 13% (15% among films), against a bar of 10% and 69% for predicting no change", "least_change_taken_as_resolved": "17%"}}, "failed": {"Tauc gap, between like materials": "an error in a change of 29%, against a bar of 9% and 24% for predicting no change"}}, "atoms_in_the_cell": {"As": 28, "Ge": 38, "Se": 34}, "density_g_per_cm3": 4.674, "youngs_modulus_gpa": 27.869, "mean_coordination": 3.02, "mean_bond_length_angstrom": 2.453, "formation_energy_ev_per_atom": -0.025, "bulk_modulus_gpa": 21.064, "shear_modulus_gpa": 10.891, "failures": [], "structure_from_the_learned_potential": {"cubic_cell_side_angstrom": 13.87, "positions_angstrom": {"As": [[8.916, 9.559, 3.113], [10.775, 6.027, 8.228], [12.958, 9.248, 2.72], [6.089, 7.879, 0.917], [13.792, 10.264, 9.792], [5.416, 7.627, 12.374], [9.927, 12.699, 7.313], [7.485, 4.617, 6.512], [7.956, 9.652, 11.194], [5.259, 1.926, 0.737], [2.092, 8.982, 9.908], [9.43, 6.09, 6.208], [8.187, 11.019, 7.411], [9.754, 11.846, 3.124], [12.356, 5.092, 10.805], [12.435, 7.787, 7.577], [4.957, 10.092, 1.104], [4.939, 0.785, 10.604], [10.16, 9.27, 10.061], [8.81, 8.562, 6.948], [3.382, 6.379, 13.022], [4.885, 10.042, 12.519], [9.218, 6.968, 9.871], [4.048, 3.838, 1.615], [9.961, 5.057, 11.255], [11.63, 4.284, 0.937], [0.533, 10.297, 4.444], [6.341, 11.178, 5.808]], "Ge": [[13.248, 12.481, 4.636], [11.003, 9.224, 6.126], [4.963, 9.921, 7.415], [2.709, 9.321, 1.7], [9.871, 5.638, 13.606], [8.137, 2.502, 8.015], [0.719, 3.992, 4.157], [1.066, 12.153, 11.044], [5.47, 6.425, 6.506], [12.414, 3.638, 8.53], [8.578, 0.665, 6.397], [5.872, 2.561, 9.166], [7.494, 2.866, 0.313], [10.979, 11.663, 5.342], [7.048, 0.379, 11.722], [4.185, 2.226, 12.4], [8.204, 9.144, 0.764], [12.059, 11.15, 13.226], [0.97, 0.345, 5.62], [13.693, 6.656, 2.898], [3.883, 4.533, 11.456], [1.783, 6.915, 11.209], [8.339, 11.163, 13.108], [13.667, 3.247, 11.976], [1.999, 7.719, 5.646], [7.23, 11.374, 9.618], [2.776, 2.819, 3.459], [12.225, 9.312, 11.49], [1.736, 3.311, 0.262], [13.288, 7.028, 11.967], [7.413, 9.131, 5.005], [1.764, 0.638, 10.017], [8.338, 2.113, 3.799], [11.802, 11.251, 1.821], [11.247, 4.79, 4.965], [4.329, 0.221, 6.687], [2.511, 10.295, 11.941], [10.982, 8.401, 3.854]], "Se": [[10.733, 6.231, 3.01], [7.299, 4.235, 4.125], [10.191, 12.587, 12.92], [1.947, 13.36, 7.622], [13.867, 2.463, 5.943], [8.377, 2.283, 12.071], [4.421, 2.616, 7.285], [13.647, 12.849, 12.922], [3.079, 0.516, 4.36], [13.295, 1.595, 10.129], [5.906, 4.739, 10.167], [11.83, 2.408, 13.348], [13.158, 6.214, 5.879], [4.879, 11.485, 9.253], [9.177, 1.829, 1.637], [5.715, 7.9, 8.405], [7.668, 5.23, 0.555], [5.888, 7.48, 4.363], [10.169, 8.042, 13.859], [2.469, 7.313, 2.991], [8.382, 13.392, 9.975], [6.973, 0.323, 4.621], [12.888, 13.274, 2.435], [1.201, 9.206, 13.701], [0.601, 2.302, 2.243], [2.141, 11.232, 2.966], [6.664, 12.808, 13.591], [10.278, 1.7, 5.081], [2.019, 4.842, 9.972], [2.283, 1.073, 13.166], [2.886, 9.907, 6.416], [13.389, 5.929, 0.36], [10.299, 2.286, 9.02], [3.266, 5.713, 6.339]]}}, "structure_relaxed_by_dft": {"cubic_cell_side_angstrom": 13.89, "positions_angstrom": {"As": [[8.902, 9.701, 3.074], [10.501, 5.854, 8.178], [12.925, 9.348, 2.646], [6.118, 7.923, 0.79], [13.847, 10.216, 9.762], [5.472, 7.752, 12.243], [9.963, 12.735, 7.396], [7.148, 4.607, 6.332], [8.018, 9.567, 11.161], [5.303, 1.987, 0.772], [2.104, 8.915, 9.89], [9.14, 6.102, 6.163], [8.166, 11.092, 7.356], [9.742, 11.981, 3.098], [12.467, 5.204, 10.585], [12.204, 7.613, 7.63], [4.944, 10.111, 1.117], [4.977, 0.765, 10.694], [10.241, 9.156, 10.049], [8.717, 8.618, 6.884], [3.473, 6.424, 12.986], [4.89, 10.162, 12.549], [9.146, 6.901, 9.956], [4.133, 3.89, 1.714], [10.085, 4.995, 11.199], [11.659, 4.306, 0.99], [0.448, 10.409, 4.391], [6.277, 11.277, 5.79]], "Ge": [[13.215, 12.629, 4.62], [10.967, 9.244, 6.106], [4.922, 9.888, 7.326], [2.692, 9.312, 1.717], [9.974, 5.644, 13.561], [8.501, 2.834, 8.256], [0.793, 4.063, 4.178], [1.139, 12.113, 11.04], [5.413, 6.478, 6.193], [12.341, 3.023, 8.734], [8.68, 0.85, 6.684], [6.11, 2.464, 9.221], [7.539, 2.899, 0.351], [10.961, 11.731, 5.368], [7.049, 0.316, 11.845], [4.228, 2.259, 12.435], [8.277, 9.18, 0.704], [12.113, 11.151, 13.187], [0.985, 0.425, 5.665], [13.674, 6.666, 3.013], [3.971, 4.542, 11.443], [1.757, 6.889, 11.235], [8.475, 11.163, 13.03], [13.746, 3.34, 11.992], [1.811, 7.744, 5.685], [7.176, 11.27, 9.593], [2.794, 2.829, 3.467], [12.308, 9.252, 11.512], [1.791, 3.43, 0.293], [13.312, 6.957, 12.075], [7.343, 9.23, 4.935], [1.885, 0.611, 10.015], [8.424, 2.186, 3.91], [11.764, 11.351, 1.767], [10.956, 4.811, 4.896], [4.355, 0.288, 6.787], [2.53, 10.238, 11.937], [10.949, 8.503, 3.801]], "Se": [[10.625, 6.362, 2.958], [7.29, 4.29, 3.923], [10.318, 12.557, 12.542], [1.879, 13.31, 7.637], [0.203, 2.618, 6.112], [8.431, 2.208, 12.167], [4.354, 2.608, 7.518], [13.808, 12.776, 12.983], [3.125, 0.566, 4.437], [13.394, 1.388, 10.361], [5.998, 4.692, 10.212], [11.897, 2.479, 13.378], [12.968, 6.01, 6.0], [4.817, 11.293, 9.279], [9.218, 1.863, 1.72], [5.721, 7.831, 8.182], [7.74, 5.274, 0.466], [5.768, 7.68, 4.115], [10.222, 8.057, 13.822], [2.376, 7.325, 3.024], [8.193, 13.344, 9.955], [7.082, 0.449, 4.843], [12.826, 13.386, 2.397], [1.227, 9.179, 13.713], [0.635, 2.318, 2.284], [2.052, 11.295, 2.858], [6.852, 12.772, 13.739], [10.384, 1.803, 5.223], [2.074, 4.812, 9.986], [2.283, 1.162, 13.211], [2.858, 9.913, 6.289], [13.532, 5.871, 0.474], [10.386, 1.754, 9.435], [3.181, 5.769, 6.256]]}}, "run_times": ["melt and quench on a learned NEP in LAMMPS, and an anneal on PET-MAD-S 1.6, 6 runs (100 atoms): 758 to 913 s each on 4 vCPUs (Intel Xeon).", "r²SCAN+rVV10 relaxation in VASP, 6 runs (100 atoms): 451 to 1,382 s each on 16 vCPUs (AMD EPYC, Intel Xeon).", "r²SCAN response to a field in VASP, 3 runs (100 atoms): 1,201 to 4,491 s each on 16 vCPUs (AMD EPYC, Intel Xeon).", "r²SCAN+rVV10 elastic constants in VASP, 6 runs (100 atoms): 593 to 1,053 s each on 16 vCPUs (AMD EPYC, Intel Xeon).", "HSE06 levels in VASP, 4 runs (100 atoms): 106 to 168 s each on 16 vCPUs (Intel Xeon).", "r²SCAN optical spectrum in VASP, 4 runs (100 atoms): 316 to 831 s each on 16 vCPUs (Intel Xeon).", "r²SCAN+rVV10 force constants in VASP, 2 runs (100 atoms): 390 to 430 s each on 16 vCPUs (Intel Xeon).", "r²SCAN response to a field in VASP, with no result: 100 s on 16 vCPUs (AMD EPYC)."]}